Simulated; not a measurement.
{"formula": "Sr5N2S2", "space_group": "C2/m", "property": "large polarons", "method": {"name": "r²SCAN+rVV10, by Fröhlich's model and Feynman's solution of it, from the band masses, the Born charges and the vibrations at Γ, with the response to a field in r²SCAN", "program": "dft", "known_error": "In our tests on six simple semiconductors and halides, the electrons' coupling lay within 20% of the value that follows from measurements in five (listed by Devreese, arXiv:cond-mat/0004497) and was half of it in CuCl (whose measured phonon we took from memory), and holes, edges of d or f bands and compounds of Pb, Bi or Po weren't tested."}, "notes": ["Masses are in electron masses, at the polar phonons' energy from each band edge, and α is the Fröhlich coupling. The model leaves out short-range forces, which can trap a carrier whatever its α.", "Here k is in the reciprocal vectors of the cell that is given."], "caution": "Some of these results are doubtful; see the notes after them.", "structure": {"cell": {"a": 13.908, "b": 4.908, "c": 8.007, "beta": 125.07}, "sites": [["Sr", "2a", 0, 0, 0], ["Sr", "4i", 0.1209, 0, 0.7383], ["Sr", "4i", 0.3529, 0, 0.6222], ["N", "4i", 0.1115, 0, 0.4177], ["S", "4i", 0.3787, 0, 0.0332]], "relaxed_in": "r²SCAN+rVV10", "starting_structure": "a calculated one from the Alexandria database"}, "values": {"electron_frohlich_coupling": 1.37, "electron_polaron_binding_meV": 56, "electron_polaron_mass_m_e": 0.41, "hole_frohlich_coupling": 3.85, "hole_polaron_binding_meV": 159, "hole_polaron_mass_m_e": 6.2, "mean_longitudinal_polar_phonon_meV": 40}, "ground_state": {"method": "r²SCAN+rVV10", "program": "dft", "energy_above_hull_meV_per_atom": 65, "magnetic_order": "none"}, "notes_on_the_results": {"notes": ["ε∞ is 5.15 and ε₀ is 15.1, and 1/ε∞ − 1/ε₀, as a mean over directions, is 0.127. The longitudinal polar modes that screen most lie between 24 and 53 meV.", "Electrons, at Γ: the conductivity mass is 0.32, and α uses ⟨√m⟩² = 0.33. Summed over the polar modes, α is 1.37, and with a mean phonon of 40 meV the length √(ħ/2mω) is 17.1 Å. The polaron is bound by 55.5 meV, and its mass is 0.41.", "Holes, at the zone-boundary point k = (0, 0, 0.5): the conductivity mass is 2.2, and α uses ⟨√m⟩² = 2.5. Summed over the polar modes, α is 3.85, and with a mean phonon of 39 meV the length √(ħ/2mω) is 6.3 Å. The polaron is bound by 159 meV, and its mass is 6.2. With the band's anisotropy, the coupling is taken to add to the polaron's mass as α = 4.24 would in a round band. By direction and band, the masses run from about 1.5 to 6.9 or more, so one mass stands for them only roughly.", "With so narrow a calculated gap, ε∞ and a light band's mass can be far off, and the polarons' values with them.", "The remaining notes are on the crystal's structure and ground state.", "At its size, the gap in r²SCAN+rVV10 is typically 20 to 40% too narrow, by our tests, and can be under half the real one."]}, "run_times": {"this_property": ["r²SCAN+rVV10 finite-difference Γ-point phonons with their ground state (9 atoms, 108 k-points): 76 s on 16 vCPUs (Intel Xeon).", "r²SCAN DFPT permittivity and Born charges with their ground state (9 atoms, 108 k-points, further k-points of its own for the field's response): 46 s on 16 vCPUs (Intel Xeon).", "r²SCAN+rVV10 single point with band energies, 2 runs (9 atoms, 45 k-points, bands at 105 k-points): 6 to 7 s each on 16 vCPUs (Intel Xeon).", "Together these used 36 vCPU-minutes."]}}